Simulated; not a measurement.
{"formula": "Na2AgSnCl8", "space_group": "P-1", "property": "band gap", "method": {"name": "HSE06, without phonons or spin–orbit coupling, but for the values that name the coupling", "program": "dft", "known_error": "We have no test on such magnets, and in our tests on 44 magnetic insulators of 3d metals HSE06 missed the measured gap by 0.7 eV on average."}, "notes": ["Whether the gap is direct is judged in the zone of the magnetic cell, which is twice as large as the crystal's primitive cell and folds its bands.", "That is with the moments along c, and is only an estimate, since a magnet's band edges may be other states in the two methods.", "The remaining notes are on the crystal's structure and ground state.", "r²SCAN+rVV10 can choose the wrong magnetic order, or give one to a crystal that really has none."], "caution": "The crystal's structure or ground state is in some doubt; see the notes after the results.", "structure": {"cell": {"a": 6.414, "b": 6.897, "c": 7.782, "alpha": 71.89, "beta": 69.83, "gamma": 72.33}, "sites": [["Na", "2i", 0.44, 0.3811, 0.2868], ["Ag", "1a", 0, 0, 0], ["Sn", "1b", 0, 0, 0.5], ["Cl", "2i", 0.2352, 0.0884, 0.6498], ["Cl", "2i", 0.2154, 0.6388, 0.5481], ["Cl", "2i", 0.2713, 0.0876, 0.1966], ["Cl", "2i", 0.2123, 0.6467, 0.032]], "relaxed_in": "r²SCAN+rVV10", "starting_structure": "a calculated one from the Alexandria database"}, "values": {"band_gap_eV": 1.61, "gap_type": "indirect", "least_direct_gap_eV": 1.65, "band_gap_with_spin_orbit_eV": 1.61, "sizes_of_the_largest_moments_within_atomic_spheres_μB": {"Ag": 0.41, "Cl": 0.13}}, "ground_state": {"method": "r²SCAN+rVV10", "program": "dft", "energy_above_hull_meV_per_atom": 47, "band_gap_eV": 0.64, "band_gap_with_spin_orbit_eV": 0.64, "magnetic_order": "antiferromagnetic"}, "notes_on_the_results": {"notes": ["Spin–orbit coupling doesn't change the gap in r²SCAN+rVV10 on this structure, and so is taken not to change HSE06's.", "The remaining notes are on the crystal's structure and ground state.", "The crystal's relaxation moved far from the starting structure."]}, "run_times": {"this_property": ["HSE06 single point with band energies (24 atoms, 12 k-points, bands at 9 k-points, spin-polarised): 68 s on 32 vCPUs (Intel Xeon)."]}}